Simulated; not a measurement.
{"formula": "NaAg2SnCl8", "space_group": "P2/m", "property": "relaxed structure and formation energy", "method": {"name": "r²SCAN+rVV10", "program": "dft", "known_error": "On compounds with a large volume per atom in our tests, it missed measured formation enthalpies by 0.06 eV per atom and volumes by 1.7% on average. Its competing phases and elements may have used any of our builds. Put on one zero, their energies agreed within 0.13 meV per atom in nine of ten, but about one magnetic run in fifty ended in another state."}, "notes": ["A learned potential took the relaxation's first steps, and DFT finished it. No distortion of lower symmetry was looked for, except any that an order of spins or orbitals brings, so the crystal may be unstable against one.", "The values with spin–orbit coupling rest on a further run, with no atom moved and the spins started along c. All the others leave it out.", "The hull is built from a list of measured and predicted phases of these elements, in the same method. Most of those were relaxed by a learned potential and then loosely by DFT, which in a few left the potential's cell as it was.", "In our tests the cohesive energies of 22 transition metals missed by 0.4 eV per atom on average, and a compound carries its elements' errors in proportion.", "A label such as Cl1 counts that element's sites, in the structure's order.", "The formation energy is relative to bcc Na, fcc Ag, grey Sn and Cl₂ molecules.", "Our list of phases has no other structure of this formula, so none was compared.", "Its gap is called direct or indirect in the zone of the magnetic cell, which is twice as large as the crystal's primitive cell and folds its bands.", "r²SCAN+rVV10 can choose the wrong magnetic order, or give one to a crystal that really has none."], "caution": "Some of these results are doubtful; see the notes after them.", "values": {"formation_energy_eV_per_atom": -1.097, "energy_above_hull_meV_per_atom": 41, "cohesive_energy_eV_per_atom": 2.88, "band_gap_eV": 0.18, "gap_is_direct": false, "least_direct_gap_eV": 0.29, "density_g_per_cm3": 3.6, "volume_Å3_per_atom": 24.66, "magnetic_order": "antiferromagnetic", "kind_of_order_is_decided_in_this_method": false, "net_moment_μB_per_formula_unit": 0.0, "formation_energy_with_spin_orbit_eV_per_atom": -1.095, "band_gap_with_spin_orbit_eV": 0.18, "dimensions_of_bonding": 3, "is_polar": false, "nearest_neighbours_Å": {"Sn–Cl": 2.42, "Ag–Cl": 2.5, "Na–Cl": 2.66}, "neighbours": {"Na": "6 Cl (2 at 2.66 and 4 at 2.76 Å) [NaCl₆ octahedron, angles 77 to 103°]", "Ag": "6 Cl (2 at 2.50, 2 at 2.62 and 2 at 2.94 Å) [AgCl₆ octahedron, uneven bonds, angles 79 to 101°]", "Sn": "6 Cl (4 at 2.42 and 2 at 2.56 Å) [SnCl₆ octahedron]", "Cl1": "2 Ag at 2.50 Å and 1 Na at 2.66 Å", "Cl2": "1 Sn at 2.56 Å and 2 Ag at 2.62 Å", "Cl3": "1 Sn at 2.42 Å, 1 Na at 2.76 Å and 1 Ag at 2.94 Å"}, "shortest_distances_of_other_pairs_Å": {"Ag–Ag": 3.73, "Na–Sn": 3.88}, "lowest_mixture_of_other_formulas": [{"formula": "Na2SnCl6", "space_group": "P2_1/c", "share_of_atoms": 0.375, "formation_energy_eV_per_atom": -1.663, "structure_is_by_analogy": true}, {"formula": "Ag3Cl5", "space_group": "C2/m", "share_of_atoms": 0.333, "formation_energy_eV_per_atom": -0.621, "structure_is_by_analogy": true}, {"formula": "Ag2SnCl6", "space_group": "Pnnm", "share_of_atoms": 0.188, "formation_energy_eV_per_atom": -0.984, "structure_is_from": "OQMD"}, {"formula": "SnCl4", "space_group": "P2_1/c", "share_of_atoms": 0.104, "formation_energy_eV_per_atom": -1.183, "structure_is_from": "the Materials Project"}], "energy_above_that_mixture_meV_per_atom": 41}, "structure": {"cell": {"a": 6.031, "b": 7.757, "c": 6.354, "beta": 95.45}, "sites": [["Na", "1a", 0, 0, 0], ["Ag", "2l", 0.5, 0.2403, 0.5], ["Sn", "1b", 0, 0.5, 0], ["Cl", "2m", 0.2478, 0, 0.3687], ["Cl", "2n", 0.2619, 0.5, 0.3413], ["Cl", "4o", 0.225, 0.2786, 0.8553]], "relaxed_in": "r²SCAN+rVV10", "before_relaxation": {"source": "a calculated one from the Alexandria database", "space_group": "P2/m", "cell": {"a": 6.397, "b": 7.88, "c": 6.648, "beta": 99.07}, "sites": [["Na", "1a", 0, 0, 0], ["Ag", "2l", 0.5, 0.2427, 0.5], ["Sn", "1b", 0, 0.5, 0], ["Cl", "2m", 0.2559, 0, 0.374], ["Cl", "2n", 0.2728, 0.5, 0.3413], ["Cl", "4o", 0.2072, 0.2817, 0.8622]]}}, "notes_on_the_results": {"notes": ["Through its 6 Cl, Na shares edges with 2 Sn, and corners with 8 Ag. Through its 6 Cl, Ag shares edges with 2 Ag, and corners with 4 Na and 4 Sn. Through its 6 Cl, Sn shares edges with 2 Na, and corners with 8 Ag.", "The crystal's strongest bonds, judged by their lengths, formed layers before its relaxation, and now form a three-dimensional network. A bond that joins them, Ag–Cl, has shortened from 3.29 to 2.94 Å.", "The magnetic order is undecided, since the lowest states are too close to rank with confidence.", "Spin–orbit coupling changes the gap by at most a third, and on average narrows the direct gaps by under a third of the least one, so the bands are taken not to be inverted by it.", "In r²SCAN+rVV10, a gap as narrow as this crystal's is often half the real one, or less."]}, "run_times": {"relaxation_and_ground_state": ["The learned potential PET-MAD, first guess at the structure, which DFT may not use (12 atoms): 15 s on 4 vCPUs (AMD EPYC).", "r²SCAN+rVV10 single point, 2 runs (12 atoms): 18 s (96 k-points, light settings) and 32 s (36 k-points, spin-polarised) on 4 vCPUs (Intel Xeon).", "r²SCAN+rVV10 single point, 26 runs (spin-polarised, light settings): from 6 s (24 atoms, 48 k-points) to 28 s (12 atoms, 120 k-points) on 16 vCPUs, summing to 7.3 min.", "r²SCAN+rVV10 relaxation, 4 runs (spin-polarised): from 26 s (12 atoms, 288 k-points, 2 steps) to 49 s (24 atoms, 144 k-points, 2 steps) on 16 vCPUs (Intel Xeon), summing to 2.4 min.", "r²SCAN+rVV10 single point with band energies, 3 runs (24 atoms, spin-polarised): from 17 s (24 k-points, bands at 13 k-points) to 98 s (144 k-points, bands at 41 k-points) on 16 vCPUs (Intel Xeon), summing to 3.5 min.", "r²SCAN+rVV10+SOC single point with band energies, 2 runs (24 atoms, 24 k-points): 56 s (with a search for the band edges over many further k-points) and 75 s (bands at 13 k-points) on 16 vCPUs (Intel Xeon).", "Together these used 4.2 vCPU-hours."]}}